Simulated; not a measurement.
{"formula": "Cu10Ge3", "space_group": "P6_3/m", "property": "electric field gradients and quadrupole couplings", "method": {"name": "r²SCAN", "program": "dft", "known_error": "In our tests on 74 crystals, 83 quadrupole couplings of various elements lay typically 10% from the measured ones, and within 25% four times in five, though small ones can be far off."}, "caution": "Some of these results are doubtful; see the notes after them.", "values": {"sites": null}, "structure": {"cell": {"a": 7.091, "c": 7.479}, "sites": [["Cu", "2b", 0, 0, 0], ["Cu", "2c", "1/3", "2/3", 0.25], ["Cu", "4f", "1/3", "2/3", 0.5868], ["Cu", "12i", 0.0262, 0.3503, 0.0819], ["Ge", "6h", 0.3213, 0.3036, 0.25]], "relaxed_in": "r²SCAN", "starting_structure": "a guess, made by putting other elements into another crystal's structure, and relaxing or resizing it with learned potentials"}, "ground_state": {"method": "r²SCAN", "program": "dft", "energy_above_hull_meV_per_atom": 55, "magnetic_order": "none"}, "notes_on_the_results": {"notes": ["The gradients are for atoms at rest. Vzz is the tensor's principal value of largest size, in 10²¹ V/m², and η its asymmetry. C_Q is the size of eQVzz/h, for ⁶³Cu, which has spin 3/2 and Q = −220 mb (Stone, IAEA, INDC(NDS)-0833, 2021). A site's number counts its element's sites in the structure's order. None is given as a value, since a gradient at Cu didn't settle.", "At Cu1, Vzz = +3.37 along c and η = 0, so ⁶³Cu has C_Q = 17.9 MHz and its NQR line at 8.97 MHz.", "The gradient at Cu2 didn't settle, since its Vzz of about +0.21 changes by 0.24 on a coarser mesh of k-points.", "At Cu3, Vzz = +0.91 along c (towards a neighbouring Cu) and η = 0, so ⁶³Cu has C_Q = 4.82 MHz and its NQR line at 2.41 MHz. A coarser mesh of k-points changes it by 20%.", "At Cu4, Vzz = −1.01 at 39° to its shortest bond (to Cu) and η = 0.52, so ⁶³Cu has C_Q = 5.36 MHz and its NQR line at 2.80 MHz. A coarser mesh of k-points changes it by 21%.", "By Löwdin's projections, Cu1's d orbitals hold 9.81 electrons, and dxy + dx²−y² − (dxz + dyz)/2 − dz² is −0.02, with z along the axis of Vzz; Cu3's d orbitals hold 9.79 electrons, and dxy + dx²−y² − (dxz + dyz)/2 − dz² is −0.01, with z along the axis of Vzz; Cu4's d orbitals hold 9.76 electrons, and dxy + dx²−y² − (dxz + dyz)/2 − dz² is −0.02, with z along the axis of Vzz. These counts move charge from anions to cations, so they compare only between sites with like neighbours, and to about 0.03 electron. A positive imbalance makes Vzz more positive, but uneven p orbitals, which aren't counted, often outweigh it.", "Vzz at other sites: Ge +5.22.", "At another element's site that isn't called unsure, a coarser mesh of k-points may change the gradient by up to a quarter, or by 0.04 × 10²¹ V/m² where it is small.", "The remaining notes are on the crystal's structure and ground state.", "Another structure of this formula, one built by analogy with a form of Cu₁₀Sn₃, in space group P6_3, lies 19 meV per atom below the crystal."]}, "run_times": {"this_property": ["r²SCAN single point with electric field gradients, 2 runs (26 atoms): 40 s (6×6×6 k-mesh) and 66 s (448 k-points) on 16 vCPUs (Intel Xeon).", "r²SCAN single point (26 atoms, 7×7×7 k-mesh): 56 s on 16 vCPUs (Intel Xeon).", "Together these used 43 vCPU-minutes."]}}